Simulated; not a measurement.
{"material": "ZrO2 with La on 12.5% of the cation sites, Ce on 6.25% of the cation sites and compensating vacancies on 3.12% of the O sites, stress-free", "wanted": "its permittivity, stiffness and piezoelectric constants", "series": ["Fluorite oxides with 4 La on cation sites, 2 Ce on cation sites and 2 anion vacancies, in a cell of 32 formula units, stress-free: the host changes", "ZrO2 with 4 X on cation sites, 2 Ce on cation sites and 2 anion vacancies, in a cell of 32 formula units, stress-free: the element X changes", "ZrO2 with 4 La on cation sites, 2 X on cation sites and 2 anion vacancies, in a cell of 32 formula units, stress-free: the element X changes", "ZrO2 with 2n La on cation sites, n Ce on cation sites and n anion vacancies, in a cell of 32 formula units, stress-free: the number n changes"], "method": "Plane-wave PAW DFT in our DFT code, at 0 K, in a neutral periodic cell of 32 formula units, Zr26La4Ce2O62, with a smooth cutoff centred at 570 eV (510 in HSE06). Structures were searched with the learned potential PET-MAD, and relaxed on the forces of r²SCAN+rVV10. The cations are in one fixed quasi-random arrangement. Vacancies and guest anions are on the lowest sites that a search of each stress-free phase found. The search for the tetragonal phase leans against forms in which Hf and Zr lose their eighth bond, so such a form can lie lower. The cell's edges are relaxed and its angles held, but for the monoclinic one. Values in r²SCAN, PBEsol, LDA and HSE06 are each relaxed again in that functional, on its own lattice. Gaps are between the last filled and the first empty level on four k-points that include Γ, after a search for lower electronic states. Optical permittivities and Born charges are by perturbation theory, on k-points that our DFT code refines. The ions' harmonic response, the stiffness and the Berry phases are by finite differences on the k-point (¼, ¼, ¼), and in HSE06 on those four points.", "definitions": "Permittivities are relative and at fixed strain, stiffnesses are at fixed field, and piezoelectric constants are the proper ones. All are those of one domain, with no part from moving walls, hopping defects or a change of phase. Axes 1, 2 and 3 are x, y and z, which lie along or near each cell's a, b and c. In the polar phase a is the long axis, and c points along the polarisation as counted from the fluorite structure. The tetragonal phase has a cell like the fluorite's, and its fourfold axis is that of its largest shift, which is usually a. d33f is along c, with the plane across it clamped. A mean is a third of the trace. The effective polar frequency is that at which one vibration with all the Born charges' strength would give the ions' part of the permittivity. The shifts are means along axis 3, for a field or a strain along it, and linearity is tested only there. Coordinations are Hoppe's effective ones.", "known_errors": ["Mean errors of r²SCAN+rVV10 against measurements at room temperature, with marks that were set beforehand: monoclinic and polar fluorites' static permittivity, 17% on 4 values (mark 25%); bulk yttria-stabilised zirconia's static permittivity, 21% on 4 values (mark 20%) and 44% on 1 change with doping, which misses; doped tetragonal and cubic films' static permittivity, 41% on 6 values (mark 25%), which misses; yttria-stabilised zirconia's optical permittivity, 9% on 1 value (mark 10%).", "For HfO2 and its alloys alone, the sizes were off by these amounts: static permittivity −31 to +145% (8 values).", "For ZrO2 and its alloys alone, the sizes were off by these amounts: static permittivity −11 to +27% (6 values); optical permittivity +9% (1 value).", "Laboratories differ by up to about half on these permittivities. Stiffnesses, piezoelectric constants, strained films and uncompensated vacancies weren't checked against measurements.", "Against denser k-meshes, in one or two doped cells, the semilocal permittivities, stiffnesses and e33 moved by 0.2% at most, and the shears' e by under 2%, but the one k-point splits tetragonal HfO2's two equal principal values by up to 6%.", "In 16 polar cells VASP, along our DFT code's patterns of shifts, differed on average by 2.9% in the ions' part of ε33, 3.7% in e33 and 0.6% in C33.", "In 3 doped hafnias, the standard deviation between two or three quasi-random arrangements was 0 to 2% in the monoclinic phase's mean static permittivity, 1 to 5% in the polar one's, 18 to 39% in the tetragonal one's and 7 to 43% in e33.", "In 5 doped zirconias, the standard deviation between two or three quasi-random arrangements was 0 to 1% in the monoclinic phase's mean static permittivity, 1 to 10% in the polar one's, 2 to 7% in the tetragonal one's and 3 to 32% in e33."], "doubts": ["Some of these results are doubtful; see the notes after them."], "phases": {"polar orthorhombic (Pca2₁)": {"mean_static_permittivity": {"r²SCAN+rVV10": 29.4, "r²SCAN": 30.6, "PBEsol": 31.6, "LDA": 30.7, "HSE06": 29.9}, "static_permittivity_11_22_33": {"r²SCAN+rVV10": [25.1, 29.4, 33.8], "r²SCAN": [25.9, 30.8, 35.0], "PBEsol": [26.8, 31.4, 36.6], "LDA": [25.0, 29.4, 37.7], "HSE06": [25.0, 29.8, 35.1]}, "mean_optical_permittivity": {"r²SCAN+rVV10": 5.08, "r²SCAN": 5.06, "PBEsol": 5.56, "LDA": 5.55, "HSE06": 4.64}, "e33_C_per_m2": {"r²SCAN+rVV10": -0.69, "r²SCAN": -0.64, "PBEsol": -0.61, "LDA": -0.66, "HSE06": -0.77}, "e31_C_per_m2": {"r²SCAN+rVV10": -0.41, "r²SCAN": -0.75, "PBEsol": -0.11, "LDA": 0.55, "HSE06": -0.96}, "e32_C_per_m2": {"r²SCAN+rVV10": -0.72, "r²SCAN": -0.84, "PBEsol": -0.63, "LDA": -0.07, "HSE06": -0.95}, "e15_C_per_m2": {"r²SCAN+rVV10": 0.2, "r²SCAN": 0.15, "PBEsol": 0.26, "LDA": 0.33, "HSE06": 0.11}, "e24_C_per_m2": {"r²SCAN+rVV10": 0.57, "r²SCAN": 0.55, "PBEsol": 0.6, "LDA": 0.76, "HSE06": 0.46}, "d33_pm_per_V": {"r²SCAN+rVV10": -1.4, "r²SCAN": -0.8, "PBEsol": -1.5, "LDA": -2.8, "HSE06": -1.0}, "d31_pm_per_V": {"r²SCAN+rVV10": 0.0, "r²SCAN": -1.4, "PBEsol": 1.1, "LDA": 3.1, "HSE06": -2.0}, "d32_pm_per_V": {"r²SCAN+rVV10": -1.4, "r²SCAN": -1.5, "PBEsol": -1.5, "LDA": -0.2, "HSE06": -1.5}, "d15_pm_per_V": {"r²SCAN+rVV10": 3.4, "r²SCAN": 2.7, "PBEsol": 4.9, "LDA": 5.5, "HSE06": 2.1}, "d24_pm_per_V": {"r²SCAN+rVV10": 8.4, "r²SCAN": 8.4, "PBEsol": 9.5, "LDA": 11.5, "HSE06": 6.9}, "d33f_pm_per_V": {"r²SCAN+rVV10": -1.9, "r²SCAN": -1.79, "PBEsol": -1.7, "LDA": -1.77, "HSE06": -2.09}, "C11_C22_C33_GPa": {"r²SCAN+rVV10": [321, 365, 361], "r²SCAN": [302, 357, 356], "PBEsol": [311, 355, 353], "LDA": [340, 377, 377], "HSE06": [298, 366, 366]}, "C23_C13_C12_GPa": {"r²SCAN+rVV10": [135, 113, 127], "r²SCAN": [131, 105, 117], "PBEsol": [133, 113, 125], "LDA": [146, 130, 137], "HSE06": [129, 99, 112]}, "C44_C55_C66_GPa": {"r²SCAN+rVV10": [70, 61, 79], "r²SCAN": [67, 58, 76], "PBEsol": [65, 56, 76], "LDA": [68, 62, 81], "HSE06": [69, 56, 78]}, "Hill_bulk_and_shear_moduli_GPa": {"r²SCAN+rVV10": [199, 84], "r²SCAN": [190, 81], "PBEsol": [195, 80], "LDA": [213, 85], "HSE06": [188, 83]}, "gap_eV": {"r²SCAN+rVV10": 2.02, "r²SCAN": 1.99, "PBEsol": 1.77, "LDA": 1.81, "HSE06": 3.62}, "lattice_constants_A": {"r²SCAN+rVV10": [5.295, 5.185, 5.189], "r²SCAN": [5.313, 5.197, 5.201], "PBEsol": [5.276, 5.172, 5.175], "LDA": [5.227, 5.135, 5.137], "HSE06": [5.296, 5.179, 5.184]}, "what_explains_them_in_r²SCAN+rVV10": {"volume_per_cation_site_A3": 35.61, "density_g_per_cm3": 6.119, "by_element": {"La": {"coordination": 7.2, "bond_A": 2.427, "bader_charge_e": 2.15, "mean_born_charge_e": 4.27, "shift_against_O_pm_per_MV_per_cm": 1.36, "shift_against_O_pm_per_percent_of_strain": -0.77}, "Zr": {"coordination": 6.5, "bond_A": 2.145, "bader_charge_e": 2.68, "mean_born_charge_e": 5.39, "shift_against_O_pm_per_MV_per_cm": 1.27, "shift_against_O_pm_per_percent_of_strain": -0.54}, "Ce": {"coordination": 7.5, "bond_A": 2.327, "bader_charge_e": 2.4, "mean_born_charge_e": 5.32, "shift_against_O_pm_per_MV_per_cm": 1.33, "shift_against_O_pm_per_percent_of_strain": -0.95}, "O": {"coordination": 3.3, "bond_A": 2.17, "bader_charge_e": -1.34, "mean_born_charge_e": -2.71}}, "largest_shear_stress_that_the_held_shape_leaves_GPa": 1.1, "anions'_mean_polar_shift_A": 0.176, "vacancies'_and_guest_anions'_sites": [{"what": "anion vacancy", "bonded_sites": ["Zr", "Zr", "Zr"], "nearest_dopant_A": 3.5, "nearest_vacancy_A": 3.0}, {"what": "anion vacancy", "bonded_sites": ["La", "Zr", "Zr"], "nearest_dopant_A": 2.1, "nearest_vacancy_A": 3.0}], "effective_polar_frequency_per_cm": 266, "ions'_part_of_the_permittivity_33": {"linear": 28.7, "between fields of ±1 MV/cm": 28.9}, "with_the_ions_clamped": {"e33_C_per_m2": 0.4, "C33_GPa": 400}, "ions'_part_of_e33_C_per_m2": {"linear": -1.09, "between strains of ±0.5%": -1.1}}}, "tetragonal (P4₂/nmc)": {"mean_static_permittivity": {"r²SCAN+rVV10": 34.8, "r²SCAN": 39.7, "PBEsol": 38.3, "LDA": 35.5, "HSE06": 41.0}, "static_permittivity's_principal_values": {"r²SCAN+rVV10": [28.3, 30.5, 45.5], "r²SCAN": [28.4, 33.5, 57.2], "PBEsol": [29.2, 32.9, 52.7], "LDA": [28.4, 29.5, 48.6], "HSE06": [27.0, 33.4, 62.6]}, "mean_optical_permittivity": {"r²SCAN+rVV10": 5.12, "r²SCAN": 5.08, "PBEsol": 5.6, "LDA": 5.61, "HSE06": 4.66}, "Hill_bulk_and_shear_moduli_GPa": {"r²SCAN+rVV10": [181, 70]}, "gap_eV": {"r²SCAN+rVV10": 2.18, "r²SCAN": 2.21, "PBEsol": 1.97, "LDA": 1.95, "HSE06": 3.88}, "lattice_constants_A": {"r²SCAN+rVV10": [5.21, 5.224, 5.182], "r²SCAN": [5.225, 5.249, 5.195], "PBEsol": [5.193, 5.208, 5.166], "LDA": [5.153, 5.158, 5.124], "HSE06": [5.21, 5.232, 5.177]}, "share_of_Hf_and_Zr_with_eight_bonds_of_those_that_vacancies_allow": {"r²SCAN+rVV10": 0.46, "r²SCAN": 0.46, "PBEsol": 0.51, "LDA": 0.51, "HSE06": 0.46}, "what_explains_them_in_r²SCAN+rVV10": {"volume_per_cation_site_A3": 35.26, "density_g_per_cm3": 6.181, "by_element": {"La": {"coordination": 7.6, "bond_A": 2.446, "bader_charge_e": 2.16, "mean_born_charge_e": 4.25, "shift_against_O_pm_per_MV_per_cm": 0.83}, "Zr": {"coordination": 6.6, "bond_A": 2.155, "bader_charge_e": 2.68, "mean_born_charge_e": 5.43, "shift_against_O_pm_per_MV_per_cm": 1.2}, "Ce": {"coordination": 7.3, "bond_A": 2.31, "bader_charge_e": 2.41, "mean_born_charge_e": 5.35, "shift_against_O_pm_per_MV_per_cm": 1.26}, "O": {"coordination": 3.3, "bond_A": 2.18, "bader_charge_e": -1.34, "mean_born_charge_e": -2.73}}, "largest_shear_stress_that_the_held_shape_leaves_GPa": 0.8, "anions'_mean_tetragonal_shift_along_a_b_c_A": [0.05, 0.15, 0.09], "vacancies'_and_guest_anions'_sites": [{"what": "anion vacancy", "bonded_sites": ["Zr", "Zr", "Zr", "Zr"], "nearest_dopant_A": 4.1, "nearest_vacancy_A": 5.4}, {"what": "anion vacancy", "bonded_sites": ["La", "Zr", "Zr", "Zr"], "nearest_dopant_A": 2.4, "nearest_vacancy_A": 5.4}], "effective_polar_frequency_per_cm": 242, "ions'_part_of_the_permittivity_33": {"linear": 28.5, "between fields of ±1 MV/cm": 28.6}}}, "monoclinic (P2₁/c)": {"mean_static_permittivity": {"r²SCAN+rVV10": 22.1, "r²SCAN": 22.6, "PBEsol": 22.8, "LDA": 21.4, "HSE06": 21.8}, "static_permittivity's_principal_values": {"r²SCAN+rVV10": [19.0, 22.5, 24.7], "r²SCAN": [19.6, 23.1, 25.2], "PBEsol": [19.9, 23.2, 25.4], "LDA": [18.7, 21.6, 23.8], "HSE06": [19.2, 22.1, 24.2]}, "mean_optical_permittivity": {"r²SCAN+rVV10": 4.9, "r²SCAN": 4.86, "PBEsol": 5.32, "LDA": 5.33, "HSE06": 4.47}, "Hill_bulk_and_shear_moduli_GPa": {"r²SCAN+rVV10": [164, 75]}, "gap_eV": {"r²SCAN+rVV10": 2.27, "r²SCAN": 2.23, "PBEsol": 2.01, "LDA": 2.06, "HSE06": 3.95}, "lattice_constants_A": {"r²SCAN+rVV10": [5.368, 5.227, 5.292], "r²SCAN": [5.394, 5.249, 5.297], "PBEsol": [5.36, 5.226, 5.274], "LDA": [5.308, 5.183, 5.24], "HSE06": [5.382, 5.243, 5.275]}, "what_explains_them_in_r²SCAN+rVV10": {"angles_deg": [90.0, 90.0, 97.5], "volume_per_cation_site_A3": 36.81, "density_g_per_cm3": 5.921, "by_element": {"La": {"coordination": 6.7, "bond_A": 2.401, "bader_charge_e": 2.15, "mean_born_charge_e": 4.31, "shift_against_O_pm_per_MV_per_cm": 0.75}, "Zr": {"coordination": 6.4, "bond_A": 2.141, "bader_charge_e": 2.67, "mean_born_charge_e": 5.26, "shift_against_O_pm_per_MV_per_cm": 0.68}, "Ce": {"coordination": 6.6, "bond_A": 2.275, "bader_charge_e": 2.39, "mean_born_charge_e": 5.39, "shift_against_O_pm_per_MV_per_cm": 0.72}, "O": {"coordination": 3.3, "bond_A": 2.164, "bader_charge_e": -1.34, "mean_born_charge_e": -2.66}}, "largest_shear_stress_that_the_held_shape_leaves_GPa": 0.6, "vacancies'_and_guest_anions'_sites": [{"what": "anion vacancy", "bonded_sites": ["Ce", "Zr", "Zr"], "nearest_dopant_A": 2.1, "nearest_vacancy_A": 8.8}, {"what": "anion vacancy", "bonded_sites": ["La", "Zr", "Zr"], "nearest_dopant_A": 2.2, "nearest_vacancy_A": 8.8}], "effective_polar_frequency_per_cm": 310, "ions'_part_of_the_permittivity_33": {"linear": 17.5, "between fields of ±1 MV/cm": 17.5}}}}, "changes": {"from": "ZrO2, stress-free", "the polar phase's mean static permittivity": {"r²SCAN+rVV10": 4.4, "r²SCAN": 4.8, "PBEsol": 5.2, "LDA": 6.2, "HSE06": 5.1, "methods_agree_on_the_sign": "yes"}, "the polar phase's e33, in C/m²": {"r²SCAN+rVV10": 0.97, "r²SCAN": 0.84, "PBEsol": 0.95, "LDA": 1.12, "HSE06": 0.64, "methods_agree_on_the_sign": "yes"}, "the polar phase's d33 with its plane clamped, in pm/V": {"r²SCAN+rVV10": 2.53, "r²SCAN": 2.11, "PBEsol": 2.59, "LDA": 2.99, "HSE06": 1.47, "methods_agree_on_the_sign": "yes"}, "the tetragonal phase's mean static permittivity": {"r²SCAN+rVV10": -13.9, "r²SCAN": -17.1, "PBEsol": -13.2, "LDA": -4.7, "HSE06": -11.3, "methods_agree_on_the_sign": "yes"}, "the monoclinic phase's mean static permittivity": {"r²SCAN+rVV10": 2.3, "r²SCAN": 2.5, "PBEsol": 2.2, "LDA": 1.9, "HSE06": 2.6, "methods_agree_on_the_sign": "yes"}}, "r²SCAN+rVV10_structure_of_the_polar_phase": {"cell_A": [[10.59, 0.0, 0.0], [0.0, 10.371, 0.0], [0.0, 0.0, 10.377]], "fractional_positions": {"La": "0.0000 0.9844 0.9904; 0.4986 0.5059 0.4833; 0.5003 0.2505 0.2361; 0.2533 0.4974 0.7524", "Zr": "0.9869 0.9966 0.5052; 0.9917 0.7451 0.7345; 0.0185 0.7559 0.2612; 0.9849 0.4811 0.0125; 0.9913 0.4886 0.4992; 0.0096 0.2548 0.7517; 0.0174 0.2485 0.2523; 0.7594 0.9939 0.7472; 0.7711 0.9874 0.2527; 0.7342 0.7567 0.0125; 0.7390 0.7618 0.5030; 0.7675 0.4849 0.2531; 0.7390 0.2484 0.9963; 0.7368 0.2514 0.4942; 0.4783 0.9968 0.9929; 0.4928 0.9947 0.4981; 0.5161 0.7624 0.2523; 0.5088 0.4935 0.9963; 0.5120 0.2580 0.7459; 0.2639 0.0136 0.7316; 0.2645 0.9890 0.2607; 0.2490 0.7588 0.0089; 0.2366 0.7642 0.5140; 0.2438 0.4951 0.2552; 0.2369 0.2621 0.0054; 0.2365 0.2630 0.5005", "Ce": "0.7598 0.4978 0.7468; 0.5014 0.7578 0.7536", "O": "0.8448 0.8417 0.8624; 0.8835 0.8655 0.6206; 0.8713 0.8513 0.3762; 0.8866 0.8372 0.1310; 0.9468 0.5859 0.8403; 0.8623 0.6187 0.5882; 0.9266 0.5911 0.3268; 0.8321 0.5913 0.0786; 0.8704 0.3488 0.8812; 0.8878 0.3593 0.6231; 0.8714 0.3571 0.3797; 0.8868 0.3530 0.1323; 0.9241 0.0890 0.8052; 0.8214 0.0920 0.5702; 0.9368 0.0869 0.3310; 0.8192 0.0945 0.0864; 0.6089 0.8928 0.8819; 0.6349 0.8920 0.6237; 0.6203 0.8819 0.3810; 0.6383 0.8905 0.1310; 0.6425 0.6321 0.8720; 0.6219 0.6441 0.6205; 0.6671 0.6411 0.3534; 0.5798 0.6495 0.1022; 0.6124 0.3837 0.8694; 0.6407 0.3763 0.6221; 0.6358 0.3821 0.3635; 0.6463 0.3930 0.1104; 0.6833 0.1567 0.8165; 0.5700 0.1536 0.5720; 0.6852 0.1361 0.3345; 0.5744 0.1522 0.0458; 0.3397 0.8840 0.8768; 0.3842 0.8809 0.6240; 0.3617 0.8445 0.3786; 0.3907 0.8561 0.1208; 0.3720 0.6259 0.9171; 0.3600 0.6410 0.6125; 0.4031 0.6072 0.2862; 0.3768 0.3478 0.8785; 0.3783 0.3535 0.6236; 0.3466 0.3680 0.3709; 0.3700 0.4078 0.1120; 0.4298 0.0944 0.8170; 0.3255 0.1020 0.5694; 0.4309 0.0646 0.3275; 0.3305 0.1075 0.0924; 0.1106 0.7946 0.8813; 0.1305 0.8866 0.6377; 0.1164 0.8889 0.3855; 0.1472 0.8742 0.1401; 0.1044 0.6348 0.6133; 0.1638 0.6439 0.3667; 0.1244 0.6235 0.1015; 0.1097 0.3767 0.8854; 0.1237 0.3779 0.6183; 0.1101 0.3859 0.3735; 0.1318 0.3827 0.1307; 0.1700 0.1402 0.8469; 0.0823 0.1420 0.5928; 0.1839 0.1497 0.3377; 0.0851 0.1560 0.0950"}}, "notes_on_the_results": {"doubts": ["In every method the polar cell lies 39 to 43% of the way from the pure phase to the tetragonal phase, so its piezoelectric constants can be far from an undistorted one's.", "In every method the tetragonal cell has distorted with the cell's own period, and only 46 to 51% of the Hf and Zr that could have eight bonds keep them. That can halve its permittivity."]}, "run_times": ["one phase's search with PET-MAD, and its r²SCAN+rVV10 relaxations in our DFT code, 6 runs (94 atoms): 862 to 5,025 s each on 8 vCPUs (AMD EPYC, Intel Xeon).", "r²SCAN+rVV10 relaxations and responses to fields and strains, for 3 phases, in our DFT code (94 atoms): 4,969 s on 16 vCPUs (Intel Xeon).", "the phases relaxed again in r²SCAN, in our DFT code, with steps from PET-MAD (94 atoms): 261 s on 8 vCPUs (AMD EPYC 9755).", "r²SCAN relaxations and responses to fields and strains, for 3 phases, in our DFT code (94 atoms): 1,581 s on 16 vCPUs (AMD EPYC 9R45).", "the phases relaxed again in PBEsol, in our DFT code, with steps from PET-MAD (94 atoms): 187 s on 8 vCPUs (AMD EPYC 9755).", "PBEsol relaxations and responses to fields and strains, for 3 phases, in our DFT code (94 atoms): 2,100 s on 16 vCPUs (AMD EPYC).", "the phases relaxed again in LDA, in our DFT code, with steps from PET-MAD (94 atoms): 159 s on 8 vCPUs (Intel Xeon).", "LDA relaxations and responses to fields and strains, for 3 phases, in our DFT code (94 atoms): 1,721 s on 16 vCPUs (Intel Xeon).", "HSE06 relaxations and responses to fields and strains, for 3 phases, in our DFT code (94 atoms): 12,952 s on 16 vCPUs (AMD EPYC 9R45)."]}